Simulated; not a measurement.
{"conductor": "Cu (fcc)", "space_group": "Fm-3m (225)", "shape": "a free-standing (111) film", "atoms_in_the_bare_cut's_repeat": "Cu11", "nominal_thickness_nm_at_r²SCAN's_lattice": 2.27, "series": ["The (111) films of Cu (fcc)"], "about": "The ballistic conductance counts the channels that are open along the current, with the atoms at rest. It's the most that this perfect periodic structure could pass, with ideal contacts, and isn't a resistivity: a real line conducts far less once it's longer than a mean free path, and roughness can scatter its surface's states most.", "method": "Plane-wave PAW DFT in VASP, in r²SCAN, PBEsol and RPBE, at 450 eV, with the datasets Cu, about 15 Å of vacuum and no dipole correction. The structure is r²SCAN's, and in PBEsol and RPBE it's scaled evenly to that method's own bulk volume, without being relaxed again. The self-consistent run, which gives the work function, has a Gaussian smearing of 0.06 eV, and k-points that span 96 Å or more. In its fixed potential we took the bands and their slopes at 1387 k-points in r²SCAN, on a mesh that is 3 times as fine near the Fermi level. Our own script then continued each level linearly across its cell of that mesh, found the chemical potential at 300 K, and averaged the number of open channels over the electrons' energies. The bulk's values are calculated likewise, along the same direction. The nominal thickness is that of a layer that holds the conductor's atoms at the bulk's mean volume for an atom. The excess energy is at 0 K, over as much of the bulk crystal as its atoms make. 1 fΩ m² is 10⁻¹⁵ Ω m², and one quantum is 77.5 µS.", "structure_found_by": "It's a flat cut through the crystal. It keeps r²SCAN's bulk lattice along its plane, in the shortest repeat. PBEsol relaxed all its atoms, both as cut and from a shaken start with no symmetry. The shaken one ended no lower, to within 5 meV, so r²SCAN then relaxed the other. Longer repeats and other packings weren't searched, so it needn't be the lowest form, and a real film might reconstruct or break up. r²SCAN's relaxation has 0.1 eV of smearing, and k-points that span 40 Å or more. With those it also tried a start with parallel moments and one with mixed signs. No moment of 0.1 μB stayed that lowers the cell by 3 meV, so the final runs start with no spin.", "tests": "Our sums gave free electrons' exact conductance within 1% in one, two and three dimensions, but they can miscount at a node or a small gap, usually upwards, unless the mesh there is very fine. Several metals' bulk conductances are within about 1% of those that a second code, our DFT code, gave by another method, and CoSi's and CuAl2's within 3%. A finer mesh moved most tested bulks' by at most about 1%. In seven films, of Cu, Ru, Mo, NiAl, MoP, CoSi and NbAs, a cutoff of 600 eV, 5 Å more vacuum, denser k-points or a finer mesh for the bands moved r²SCAN's conductance by at most 1.1%, its excess energy by 0.4% and its work function by 0.03 eV (0.7%). ", "lab_check": "The conductance hasn't been checked against measurements. The work functions missed our check, on 24 clean faces of ten elements, in films of 1.5 nm or more, against Derry, Kern and Worth's recommended values (as arXiv:1902.07811 quotes them). On average r²SCAN's were 0.28 eV (5.9%) off, PBEsol's 0.20 eV (4.2%) and RPBE's 0.41 eV (8.7%), mostly too low, where our mark was 5%. Their changes between faces were 38 to 43% off, against a mark of 35%, though about 89% had the right sign.", "results": {"r²SCAN": {"ballistic_conductance_along": {"[10-1]": {"in_quanta_of_2e2_over_h_per_nm_of_width": 34.8, "per_area_of_the_cross_section_per_fOhm_m2": 1.19, "the_bulk's_per_fOhm_m2": 1.17, "over_the_bulk's": 1.01, "quanta_with_the_chemical_potential_shifted_by_eV": {"-0.2": 33.9, "-0.1": 34.4, "+0.1": 34.9, "+0.2": 34.9}, "conductivity_over_the_bulk's_if_all_states_had_one_lifetime": 0.949}, "[1-21]": {"in_quanta_of_2e2_over_h_per_nm_of_width": 32.4, "per_area_of_the_cross_section_per_fOhm_m2": 1.11, "the_bulk's_per_fOhm_m2": 1.13, "over_the_bulk's": 0.98, "quanta_with_the_chemical_potential_shifted_by_eV": {"-0.2": 31.6, "-0.1": 32.0, "+0.1": 32.5, "+0.2": 32.4}, "conductivity_over_the_bulk's_if_all_states_had_one_lifetime": 0.949}}, "density_of_states_at_the_chemical_potential_per_eV_and_atom_of_the_conductor": 0.296, "the_bulk's_density_of_states": 0.282, "work_function_eV": 4.81, "excess_energy_eV_per_atom": 0.097, "excess_energy_per_nominal_surface_J_m2": 1.54}, "PBEsol": {"lengths_scaled_by": 0.9966, "ballistic_conductance_along": {"[10-1]": {"in_quanta_of_2e2_over_h_per_nm_of_width": 35.0, "per_area_of_the_cross_section_per_fOhm_m2": 1.2, "the_bulk's_per_fOhm_m2": 1.18, "over_the_bulk's": 1.01, "quanta_with_the_chemical_potential_shifted_by_eV": {"-0.2": 34.0, "-0.1": 34.5, "+0.1": 35.1, "+0.2": 35.1}, "conductivity_over_the_bulk's_if_all_states_had_one_lifetime": 0.949}, "[1-21]": {"in_quanta_of_2e2_over_h_per_nm_of_width": 32.5, "per_area_of_the_cross_section_per_fOhm_m2": 1.11, "the_bulk's_per_fOhm_m2": 1.14, "over_the_bulk's": 0.98, "quanta_with_the_chemical_potential_shifted_by_eV": {"-0.2": 31.7, "-0.1": 32.2, "+0.1": 32.6, "+0.2": 32.6}, "conductivity_over_the_bulk's_if_all_states_had_one_lifetime": 0.949}}, "density_of_states_at_the_chemical_potential_per_eV_and_atom_of_the_conductor": 0.31, "the_bulk's_density_of_states": 0.295, "work_function_eV": 4.93, "excess_energy_eV_per_atom": 0.1, "excess_energy_per_nominal_surface_J_m2": 1.61}, "RPBE": {"lengths_scaled_by": 1.0272, "ballistic_conductance_along": {"[10-1]": {"in_quanta_of_2e2_over_h_per_nm_of_width": 33.9, "per_area_of_the_cross_section_per_fOhm_m2": 1.13, "the_bulk's_per_fOhm_m2": 1.12, "over_the_bulk's": 1.01, "quanta_with_the_chemical_potential_shifted_by_eV": {"-0.2": 32.9, "-0.1": 33.5, "+0.1": 34.2, "+0.2": 34.1}, "conductivity_over_the_bulk's_if_all_states_had_one_lifetime": 0.952}, "[1-21]": {"in_quanta_of_2e2_over_h_per_nm_of_width": 31.6, "per_area_of_the_cross_section_per_fOhm_m2": 1.05, "the_bulk's_per_fOhm_m2": 1.07, "over_the_bulk's": 0.977, "quanta_with_the_chemical_potential_shifted_by_eV": {"-0.2": 30.6, "-0.1": 31.1, "+0.1": 31.8, "+0.2": 31.7}, "conductivity_over_the_bulk's_if_all_states_had_one_lifetime": 0.952}}, "density_of_states_at_the_chemical_potential_per_eV_and_atom_of_the_conductor": 0.321, "the_bulk's_density_of_states": 0.309, "work_function_eV": 4.57, "excess_energy_eV_per_atom": 0.072, "excess_energy_per_nominal_surface_J_m2": 1.09}}, "agreement_on_the_conductance_per_area": {"[10-1]": {"range_across_methods_as_percent_of_their_mean": 6, "it_is": "within 3% of the bulk's in at least one method"}, "[1-21]": {"range_across_methods_as_percent_of_their_mean": 6, "it_is": "within 3% of the bulk's in at least one method"}}, "inside_the_film": {"about": "In r²SCAN. The shares of the conductance along [10-1] weigh each state by its projections on the atoms' spheres, which favour d orbitals.", "layers": 11, "spacings_of_the_top_layers_in_the_bulk_and_here_A": [[2.064, 2.05], [2.064, 2.059], [2.064, 2.064]], "percent_of_the_conductance_by_layer_from_the_top": [["Cu", 9.5], ["Cu", 8.8], ["Cu", 9.1], ["Cu", 9.0], ["Cu", 9.1], ["Cu", 9.1], ["Cu", 9.1], ["Cu", 9.0], ["Cu", 9.1], ["Cu", 8.8], ["Cu", 9.5]]}, "structure_in_r²SCAN": {"repeat_A": [[2.5284, 0.0, 0.0], [1.2642, 2.1896, 0.0]], "currents'_directions": {"[10-1]": [1.0, 0.0, 0.0], "[1-21]": [0.0, -1.0, 0.0]}, "atoms_A": [["Cu", 1.264, 0.73, 7.494], ["Cu", 0.0, 0.0, 9.544], ["Cu", 2.528, 1.46, 11.603], ["Cu", 1.264, 0.73, 13.667], ["Cu", 0.0, 0.0, 15.733], ["Cu", 2.528, 1.46, 17.8], ["Cu", 1.264, 0.73, 19.867], ["Cu", 0.0, 0.0, 21.933], ["Cu", 2.528, 1.46, 23.997], ["Cu", 1.264, 0.73, 26.056], ["Cu", 0.0, 0.0, 28.106]]}, "run_times": ["r²SCAN relaxation of a bulk crystal, in VASP (1 atoms): 18 s on 16 vCPUs (AMD EPYC).", "r²SCAN bands of a bulk crystal, in VASP (1 atoms): 175 s on 16 vCPUs (AMD EPYC).", "PBEsol relaxation of a bulk crystal, in VASP, 2 runs (1 atoms): 5 to 10 s each on 16 vCPUs (AMD EPYC).", "PBEsol bands of a bulk crystal, in VASP (1 atoms): 83 s on 16 vCPUs (AMD EPYC).", "RPBE relaxation of a bulk crystal, in VASP, 2 runs (1 atoms): 6 to 14 s each on 16 vCPUs (AMD EPYC).", "RPBE bands of a bulk crystal, in VASP (1 atoms): 78 s on 16 vCPUs (AMD EPYC).", "PBEsol relaxation of a film, in VASP, 2 runs (11 atoms): 205 to 740 s each on 16 vCPUs (AMD EPYC, Intel Xeon).", "r²SCAN relaxation of a film, in VASP (11 atoms): 832 s on 16 vCPUs (AMD EPYC).", "r²SCAN single point of a film, in VASP, 2 runs (11 atoms): 405 to 474 s each on 16 vCPUs (AMD EPYC).", "r²SCAN bands of a film, in VASP (11 atoms): 4,402 s on 16 vCPUs (AMD EPYC).", "r²SCAN single point of a bulk crystal, in VASP (1 atoms): 161 s on 16 vCPUs (AMD EPYC).", "PBEsol bands of a film, in VASP (11 atoms): 2,676 s on 16 vCPUs (Intel Xeon).", "PBEsol single point of a bulk crystal, in VASP (1 atoms): 61 s on 16 vCPUs (AMD EPYC).", "RPBE bands of a film, in VASP (11 atoms): 2,946 s on 16 vCPUs (AMD EPYC).", "RPBE single point of a bulk crystal, in VASP (1 atoms): 91 s on 16 vCPUs (AMD EPYC)."]}